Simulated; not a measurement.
{"formula": "CoNiPt4", "space_group": "P4/mmm", "property": "plasma frequency and Fermi velocity", "method": {"name": "r²SCAN", "program": "The DFT code and BoltzTraP2 26.3.1", "known_error": "In our tests on 28 metals, its plasma frequencies missed the measured ones by 13% in the median and were mostly too high, most of all in the magnets Fe and FeSn, at 1.7 and 2.6 times the measured."}, "notes": ["BoltzTraP2 interpolated the bands from 225 irreducible k-points. The sums over the Fermi surface are at 300 K, without spin–orbit coupling. The plasma frequency is Drude's, unscreened. All electrons are taken to have one mean free path λ, which isn't calculated. Correlations that make electrons heavier are left out.", "These are the figures of the magnetic order that is given, and can change much with that order.", "The remaining notes are on the crystal's structure and ground state.", "r²SCAN puts the magnetic metals Cr, Fe and Co too low in energy beside many of their compounds, so one that has been made can seem unstable, most of all where that element is among its competing phases.", "r²SCAN can give a metal moments that are too large, or that the real one lacks, and can choose the wrong order."], "values": {"plasma_frequency_eV": 6.99, "rms_fermi_velocity_1e5_m_per_s": 5.63, "resistivity_times_mean_free_path_1e-16_ohm_m2": 6.86, "lowest_plasma_frequency_eV": 5.79, "highest_plasma_frequency_eV": 7.52, "resistivity_times_mean_free_path_along_best_axis_1e-16_ohm_m2": 5.83, "resistivity_times_mean_free_path_along_worst_axis_1e-16_ohm_m2": 10.6, "spin_polarisation_of_current_percent": 32}, "structure": {"cell": {"a": 2.722, "c": 11.287}, "sites": [["Co", "1a", 0, 0, 0], ["Ni", "1d", 0.5, 0.5, 0.5], ["Pt", "2g", 0, 0, 0.3451], ["Pt", "2h", 0.5, 0.5, 0.1588]], "relaxed_in": "r²SCAN", "starting_structure": "a calculated one from the Alexandria database"}, "ground_state": {"method": "r²SCAN", "program": "dft", "energy_above_hull_meV_per_atom": 4, "magnetic_order": "ferromagnetic"}, "notes_on_the_results": {"notes": ["The plasma frequency is 7.52 eV in the ab plane and 5.79 along c, with a root mean square of 6.99.", "The resistivity times λ is 5.83 × 10⁻¹⁶ Ω m² in the ab plane and 10.6 along c, with a harmonic mean of 6.86.", "The mean plasma frequency is 5.69 eV for the majority spin and 4.06 eV for the minority spin, which add in squares. In these sums the two spins have 0.17 and 0.65 states per eV and atom, with root-mean-square velocities of 9.96 and 3.69 × 10⁵ m/s. With one relaxation time, the current's spin polarisation is 32%, in favour of the majority spin."]}, "run_times": {"this_property": ["r²SCAN single point with band energies, 3 runs (6 atoms, 1,296 k-points, spin-polarised): from 11 s (bands at 98 k-points) to 19 s (bands at 320 k-points) on 16 vCPUs (AMD EPYC), summing to 47 s.", "BoltzTraP2, band interpolation and Boltzmann transport, 2 runs (6 atoms, 22 bands): 35 s (225 irreducible k-points) and 38 s (98 irreducible k-points) on 4 vCPUs (Intel Xeon).", "Together these used 17 vCPU-minutes."]}}